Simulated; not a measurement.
{"formula": "Nb4Cr2C3P3", "space_group": "C2/c", "property": "electric field gradients and quadrupole couplings", "method": {"name": "r²SCAN", "program": "dft", "known_error": "In our tests on 74 crystals, none a known magnet or with a U, 83 quadrupole couplings lay typically 10% from the measured ones, but small ones can be far off, and in four salts with nearly degenerate d orbitals Fe's Mössbauer splittings were mostly 1.6 to 3 times too large."}, "notes": ["The gradients are for atoms at rest. Vzz is the tensor's principal value of largest size. A coupling is the size of eQVzz/h, for the isotope's tabulated quadrupole moment Q (Stone, IAEA, INDC(NDS)-0833, 2021). A site's number counts its element's sites in the structure's order.", "The gradients are those of the magnetic state, whose order, uneven filling of the orbitals or slight distortion can give a site a gradient or an asymmetry that the structure's symmetry forbids. Where it makes a site's atoms differ, the largest is given. An NQR line leaves out the hyperfine field of that order, which would split it.", "The remaining notes are on the crystal's structure and ground state.", "r²SCAN puts the magnetic metals Cr, Fe and Co too low in energy beside many of their compounds, so one that has been made can seem unstable, most of all where that element is among its competing phases.", "r²SCAN can give a metal moments that are too large, or that the real one lacks, and can choose the wrong order."], "caution": "Some of these results are doubtful; see the notes after them.", "values": {"sites": {"Nb1": {"Vzz_1e21_V_per_m2": -0.75, "asymmetry": 0.53, "Vzz_axis": "at 73° to its shortest bond (to C)", "isotope": "93Nb", "quadrupole_coupling_size_MHz": 5.77, "highest_NQR_line_MHz": 0.939}, "Nb2": {"Vzz_1e21_V_per_m2": 0.71, "asymmetry": 0.92, "Vzz_axis": "at 33° to its shortest bond (to C)", "isotope": "93Nb", "quadrupole_coupling_size_MHz": 5.5, "highest_NQR_line_MHz": 0.85}, "Cr": {"Vzz_1e21_V_per_m2": -1.23, "asymmetry": 0.19, "isotope": "53Cr", "quadrupole_coupling_size_MHz": 4.47, "highest_NQR_line_MHz": 2.25}, "C1": {"Vzz_1e21_V_per_m2": 1.37, "asymmetry": 0.07}, "C2": {"Vzz_1e21_V_per_m2": -0.75, "asymmetry": 0.4}, "P1": {"Vzz_1e21_V_per_m2": 2.54, "asymmetry": 0.74}, "P2": {"Vzz_1e21_V_per_m2": 2.61, "asymmetry": 0.68}}}, "structure": {"cell": {"a": 9.681, "b": 5.588, "c": 11.882, "beta": 105.88}, "sites": [["Nb", "8f", 0.1172, 0.09, 0.1016], ["Nb", "8f", 0.219, 0.0806, 0.3986], ["Cr", "8f", 0.0483, 0.4175, 0.9004], ["C", "4c", 0.25, 0.25, 0], ["C", "8f", 0.0817, 0.2556, 0.4999], ["P", "4e", 0, 0.894, 0.25], ["P", "8f", 0.1542, 0.429, 0.2495]], "relaxed_in": "r²SCAN", "starting_structure": "a calculated one from the Open Quantum Materials Database"}, "ground_state": {"method": "r²SCAN", "program": "dft", "energy_above_hull_meV_per_atom": 65, "magnetic_order": "ferromagnetic"}, "notes_on_the_results": {"notes": ["By Löwdin's projections, Nb1's d orbitals hold 4.14 electrons, and dxy + dx²−y² − (dxz + dyz)/2 − dz² is −0.03, with z along the axis of Vzz; Nb2's d orbitals hold 4.14 electrons, and dxy + dx²−y² − (dxz + dyz)/2 − dz² is +0.01, with z along the axis of Vzz. These counts move charge from anions to cations, so they compare only between sites with like neighbours, and to about 0.03 electron. A positive imbalance makes Vzz more positive, but uneven p orbitals, which aren't counted, often outweigh it.", "At Cr, C1, C2, P1 and P2, a coarser mesh of k-points may change the gradient by up to a quarter, or by 0.04 × 10²¹ V/m² where it is small.", "Where the asymmetry is near 1, Vzz's sign and axis say little."]}, "run_times": {"this_property": ["r²SCAN single point with electric field gradients, 2 runs (24 atoms, spin-polarised): 66 s (288 k-points) and 3.4 min (720 k-points) on 16 vCPUs (Intel Xeon).", "r²SCAN single point (24 atoms, 288 k-points, spin-polarised): 68 s on 16 vCPUs (AMD EPYC).", "Together these used 90 vCPU-minutes."]}}